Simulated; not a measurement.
{"formula": "Sr3CaO4", "space_group": "Cmmm", "property": "point defect", "of": {"defect": "Tb on Ca's site"}, "method": {"name": "HSE06 supercell at one k-point, with the atoms held where r²SCAN left them after a search in PBEsol, and corrected for its size, with the 4f electrons of Tb held in the core, as many as Tb³⁺ has", "program": "VASP 6.6.1, with our DFT code for the band gap and the permittivities, and pydefect 0.10.1 for the correction", "known_error": "This sort of defect wasn't checked systematically, but donors' levels deeper than 0.1 eV were 0.3 eV from measured ones on average, and anion vacancies' 0.5 eV; any level at which the 4f shell of Tb gains or loses an electron is missing, and so is any charge that needs one."}, "notes": ["Charges from +1 to −1 were calculated, in a supercell of 48 atoms whose images lie 9.5 Å apart. There, at one mean-value k-point, away from Γ, VASP relaxed ten defect structures with PBEsol, and then, with r²SCAN, the best at each charge that the defect held. A relaxation stops, often at its first step in the second functional, once it is predicted to gain under 4 meV more in the first or 8 meV in the second, and that gain is counted. One that runs out of steps may have up to 50 meV left. The size correction (after Kumagai and Oba) uses a static permittivity of 17.9 to 18.6 by axis.", "Only the nearest neighbours are listed, so longer bonds may be left out.", "The remaining notes are on the crystal's structure and ground state.", "The gap in r²SCAN is typically 20 to 30% too narrow, by our tests."], "caution": "Some of these results are doubtful; see the notes after them.", "values": {"host_band_gap_eV": 4.81, "stable_charges": [1, 0], "transition_levels": [{"charges": "+1/0", "above_valence_band_eV": 4.79, "below_conduction_band_eV": 0.02, "kind": "shallow donor"}]}, "structure": {"cell": {"a": 7.181, "b": 10.146, "c": 3.587}, "sites": [["Sr", "2a", 0, 0, 0], ["Sr", "4f", 0.25, 0.25, 0.5], ["Ca", "2b", 0.5, 0, 0], ["O", "4h", 0.2589, 0, 0.5], ["O", "4i", 0, 0.2551, 0]], "relaxed_in": "r²SCAN", "starting_structure": "a calculated one from the Alexandria database"}, "ground_state": {"method": "r²SCAN", "program": "our DFT code", "energy_above_hull_meV_per_atom": 27, "magnetic_order": "none"}, "notes_on_the_results": {"notes": ["VASP then ran HSE06 on two of the defect's structures and on the perfect cell, with the atoms held. Those are the states that were stable in r²SCAN or might become so, and the hybrid hasn't tested any other charge. The valence-band top is the perfect cell's highest level, moved by r²SCAN's step from its k-point to the true top, and the gap of 4.8 eV is HSE06's by our DFT code.", "As the Fermi level rises through the gap, the defect's charge goes from +1 to 0. (+1/0) is shallow: no deeper state of its electron was found, and a hydrogen-like model with a calculated band mass of 0.54 free-electron masses binds it by roughly 0.022 eV. No negative state was found to be stable in the gap.", "Counting from the valence-band top, the study from r²SCAN's energies, in the same gap, has (+1/0) shallow, about 0.022 eV from the conduction-band bottom by a hydrogen-like model.", "At a charge of +1, it has 6 O at 2.36 to 2.39 Å, where Ca had 6 O at 2.49 Å.", "In HSE06 some of the charge is in a band at a charge of 0, so that state is left out.", "The 4f electrons of Tb are held in the core, so any band edge, level or trapping that they would bring is left out. At a charge of −1 the extra electrons spread widely from each of the search's usual starting structures that settled in PBEsol, whose conduction band lies too low. So four distorted starting structures were relaxed again at a k-point where that band lies 0.64 eV higher. None gave a settled structure with those electrons localised in the gap. A DX centre isn't ruled out.", "These further numbers aren't settled. A state at a charge of 0 isn't counted, since some of the charge is in a band. If it is counted, then by HSE06's own states, at +1 and 0, (+1/0) lies 0.05 eV inside the conduction band. The energy of so spread an electron depends on the cell. At its one k-point, the perfect crystal's lowest empty level lies 0.43 eV above the conduction-band bottom, and the electron gains up to 0.17 eV by exchange with itself.", "A shallow level's depth isn't the hybrid's own, since the model takes its mass and permittivity from the study in r²SCAN. HSE06 often makes so wide a gap too narrow, by a few tenths of an eV or, in the widest, by over 2 eV, so levels may lie further from one edge or both than is given, and one just inside the true gap may be missed."]}, "run_times": {"this_property": ["Our DFT code, r²SCAN single point (8 atoms, 80 k-points): 5 s on 4 vCPUs (AMD EPYC).", "Our DFT code, HSE06 single point with band energies, 2 runs (8 atoms, 54 k-points, bands at 1 k-point): 17 to 18 s each on 16 vCPUs (AMD EPYC).", "Our DFT code, r²SCAN single point with band energies (8 atoms, 128 k-points, bands at 4 k-points): 6 s on 4 vCPUs (AMD EPYC).", "Our DFT code, r²SCAN DFPT Γ-point phonons, permittivity and Born charges with their ground state (8 atoms, 80 k-points, further k-points of its own for the field's response): 9 s on 16 vCPUs (AMD EPYC).", "pydefect, finite-size charge corrections, 10 runs: 2 s each on 4 vCPUs, summing to 20 s.", "Its runs, timed or not, include those on the perfect crystal, and the semilocal search for the defect's structures."]}}